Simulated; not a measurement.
{"formula": "PdPtCu", "space_group": "I4mm", "property": "optical response and colour of a metal", "method": {"name": "r²SCAN", "program": "dft", "known_error": "In our tests on 21 metals, its reflectance near 633 nm missed the measured one by 4 percentage points in the median, but by 19 to 28 in copper, TiN and AuAl₂, and in an earlier test by 38 in VN."}, "notes": ["The spectrum is that of independent particles, without local fields or spin–orbit coupling. The free electrons' damping isn't calculated, but taken as 0.1 eV. The transitions between bands are smeared by 0.1 eV, and their lifetimes, which would smooth peaks and dips, are left out.", "A reflectance is a flat surface's at normal incidence, and the colour is that of its mirror reflection in daylight. They and ε are means over polarisations. The film is free-standing and has that mean ε, and the sunlight is AM1.5G. The sphere is far smaller than the wavelength, and a value for a range is a mean over photon energy.", "r²SCAN puts the filled d bands of Cu too high, so any transitions from them begin too low, in a true metal by some tenths of an eV.", "The lowest plasmon is taken as the first energy at which ε₁ rises through zero with an ε₂ under 2, or under 5 if that zero is sharp."], "structure": {"cell": {"a": 2.74, "c": 11.138}, "sites": [["Pd", "2a", 0, 0, 0], ["Pt", "2a", 0, 0, 0.3184], ["Cu", "2a", 0, 0, 0.6592]], "relaxed_in": "r²SCAN", "starting_structure": "a calculated one from the Alexandria database"}, "values": {"unscreened_plasma_energy_of_free_electrons_eV": 6.33, "least_unscreened_plasma_energy_over_polarisations_eV": 5.41, "polarisation_of_plasmon_and_onset": "across c", "lowest_plasmon_eV": null, "interband_onset_eV": null, "reflectance_percent": {"450 nm": 62, "550 nm": 68, "633 nm": 70, "650 nm": 71}, "permittivity_at_633_nm": {"ε1": -15, "ε2": 19}, "interband_ε2": {"0.5 eV": 93, "0.75 eV": 60, "1 eV": 46, "1.25 eV": 33, "1.5 eV": 24, "2 eV": 18, "3 eV": 9.6, "5 eV": 5.2}, "plasmonic_quality_−ε1/ε2_at_633_nm": 0.77, "colour_CIELAB": {"L*": 86, "a*": 0, "b*": 5, "C*": 5}, "sunlight_absorbed_by_an_opaque_piece_percent": 27, "daylight_through_a_10_nm_film_percent": 24, "width_of_hyperbolic_range_eV": 0.0, "absorption_of_a_small_sphere_in_water_um2_per_um3": {"400 to 700 nm": 17, "700 to 1350 nm": 3.2}, "mean_interband_ε2_from_800_to_2500_nm": 47}, "ground_state": {"method": "r²SCAN", "program": "dft", "energy_above_hull_meV_per_atom": 23, "magnetic_order": "none"}, "notes_on_the_results": {"notes": ["The free electrons' plasma energy is 6.33 eV (6.7 across c and 5.4 along c). The plasmon is given for light polarised across c, where the crystal conducts best. That polarisation's ε₁ first rises through zero at 7.39 eV, but with an ε₂ of 3.2 that is too damped to count as a plasmon. With such a loss a zero counts only if its width is under a fifth of its energy, and this one's width is 7.07 eV. That polarisation has no plasmon up to 24 eV.", "For light polarised across c, the ε₂ of the transitions between bands is already over 1 at 0.3 eV, the lowest energy that is looked at, so no onset is given.", "At 633 nm, depending on the polarisation, it reflects 72% across c and 66% along c, a contrast of 6 points.", "The absorption of a small sphere of it in water has no strong, clear peak between 0.5 and 5 eV, but rises to 92 μm² per μm³ by 5 eV. The sphere's plasmon needs ε₁ near −3.5 and a small ε₂.", "From 7.51 eV to 7.58 eV, ε₁ is negative for one polarisation and positive for another, and that is the widest of several such stretches. But to count as hyperbolic it has to be larger in size than ε₂ in both, and no such range is 0.05 eV wide. Within that stretch it comes nearest at 7.56 eV, where ε is −0.01 + 3.2i across c and 0.25 + 3.0i along c."]}, "run_times": {"this_property": ["r²SCAN single point with independent-particle optics (3 atoms, 1,600 k-points, 54 bands, k·p interpolation between the k-points): 48 s on 4 vCPUs (AMD EPYC)."]}}